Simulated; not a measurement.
{"formula": "Mg6InGa3", "space_group": "P2_1/m", "property": "Bader charges", "method": {"name": "r²SCAN, with Bader's analysis of the density", "program": "our DFT code", "known_error": "In our tests on over 100 crystals, our DFT code's and VASP's mean charges of an element differed by 0.01 e in the median, and by about 0.3 e at most, in perchlorates, where our DFT code's match a calculation with all the electrons."}, "notes": ["Sites are numbered by element in the order of the structure's list, and are given only where an element's atoms differ by 0.05 e or more.", "A Bader charge is not an oxidation state: in a salt it's usually smaller, and in an alloy it also counts how the atoms share the space.", "Our own script averages the atoms' charges, and gives any maximum of the density on a bond between two like atoms of a non-metal or metalloid to those atoms.", "Electrons between the atoms, as in an electride, count as an atom's unless the density has a maximum there."], "structure": {"cell": {"a": 9.473, "b": 4.368, "c": 9.691, "beta": 92.03}, "sites": [["Mg", "2e", 0.0328, 0.25, 0.3965], ["Mg", "2e", 0.2303, 0.25, 0.9802], ["Mg", "2e", 0.3412, 0.25, 0.2943], ["Mg", "2e", 0.4451, 0.25, 0.5957], ["Mg", "2e", 0.6702, 0.25, 0.2171], ["Mg", "2e", 0.8739, 0.25, 0.8063], ["In", "2e", 0.5554, 0.25, 0.9004], ["Ga", "2e", 0.1568, 0.25, 0.6738], ["Ga", "2e", 0.7472, 0.25, 0.5178], ["Ga", "2e", 0.9548, 0.25, 0.0998]], "relaxed_in": "r²SCAN", "starting_structure": "a calculated one from the Alexandria database"}, "values": {"mean_charges_e": {"Mg": 1.37, "In": -2.16, "Ga": -2.01}, "charges_of_unlike_sites_e": {"Mg1": 1.47, "Mg2": 1.44, "Mg3": 1.07, "Mg4": 1.37, "Mg5": 1.42, "Mg6": 1.43, "Ga1": -1.76, "Ga2": -2.4, "Ga3": -1.88}, "mean_basin_volumes_Å3": {"Mg": 8.4, "In": 43.6, "Ga": 35.6}}, "ground_state": {"method": "r²SCAN", "program": "our DFT code", "energy_above_hull_meV_per_atom": 47, "magnetic_order": "none"}, "run_times": {"this_property": ["Our DFT code, r²SCAN single point with Bader charges (20 atoms, 216 k-points): 27 s on 16 vCPUs (AMD EPYC)."]}}